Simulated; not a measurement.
{"formula": "AgBiO2", "space_group": "P6_3/mmc", "property": "orbital make-up of the electronic states", "method": {"name": "r²SCAN, with Löwdin's projections of the states", "program": "our DFT code", "known_error": "In our tests on 61 crystals, our DFT code and VASP agreed within 0.05 eV on a centre and 1 point on a share nine times in ten, but another choice of orbitals often changes a share by 10 to 60% of itself, and typically moves a centre by 0.1 eV, or by 0.3 for an early metal's d and 0.7 for a metal's p."}, "notes": ["Our DFT code projects the states on free atoms' orbitals, made orthogonal by Löwdin's method, and our own script averages over energy, so counts and shares are approximate.", "A shell's centre is the mean energy of the middle 80% of its filled states, over all its element's atoms, and its marks are the means around their 10% and 90% points. Its count includes its share of the bonds, so a formally empty shell has one too.", "What a shell has below the lowest energy that is counted, as in the 2s bands of N, O and F, is left out, so its count can be short.", "Energies are from the valence-band top, and states are counted down to −12 eV, or −17 for Bi 6s. A shell may have gaps between its marks, so its centre is a mean and needn't be a level. Weight in a distant band can pull a mark far out, and the centre too.", "The shares of the highest filled and the lowest empty state are means over any states that are degenerate with them. Those within 0.3 eV can differ, since a flatter band nearby can outweigh that state.", "The rest of the states lies in shells that aren't named, such as most elements' outer s, or in no orbital, as between the atoms. Most metals' empty p shells aren't projected on, so their neighbours' counts and shares take in part of that weight.", "These states are calculated without spin–orbit coupling, which would split Bi 6p.", "The remaining notes are on the crystal's structure and ground state.", "r²SCAN puts Cu's and Ag's filled d levels too high, so such a compound's gap is typically 0.8 to 1.5 eV too narrow, and can close.", "With spin–orbit coupling a gap in r²SCAN is usually too narrow, so it needn't be nearer the real one than the gap without."], "caution": "The crystal's structure or ground state is in some doubt; see the notes after the results.", "values": {"filled_shells": {"Ag 4d": {"electrons_per_atom": 9.7, "centre_eV": -3.33, "lower_mark_eV": -4.9, "upper_mark_eV": -1.8}, "Bi 6s": {"electrons_per_atom": 1.8, "centre_eV": -9.13, "lower_mark_eV": -10.7, "upper_mark_eV": -1.1}, "Bi 6p": {"electrons_per_atom": 1.3, "centre_eV": -4.66, "lower_mark_eV": -6.1, "upper_mark_eV": -2.5}, "O 2p": {"electrons_per_atom": 5.0, "centre_eV": -3.55, "lower_mark_eV": -6.3, "upper_mark_eV": -1.0}}, "shares_within_0.3_eV_of_the_valence_band_top_percent": {"O 2p": 71, "Bi 6s": 17, "Ag 4d": 10, "the rest": 2}, "shares_within_0.3_eV_of_the_conduction_band_bottom_percent": {"Bi 6p": 81, "O 2p": 6, "Ag 4d": 1, "the rest": 11}, "shares_of_the_highest_filled_state_percent": {"O 2p": 72, "Bi 6s": 17, "Ag 4d": 10, "the rest": 1}, "shares_of_the_lowest_empty_state_percent": {"Bi 6p": 85, "O 2p": 3, "the rest": 12}}, "structure": {"cell": {"a": 3.652, "c": 12.726}, "sites": [["Ag", "2c", "1/3", "2/3", 0.25], ["Bi", "2a", 0, 0, 0], ["O", "4f", "1/3", "2/3", 0.0882]], "relaxed_in": "r²SCAN", "starting_structure": "a calculated one from the Alexandria database"}, "ground_state": {"method": "r²SCAN", "program": "our DFT code", "energy_above_hull_meV_per_atom": 102, "magnetic_order": "none"}, "notes_on_the_results": {"notes": ["The remaining notes are on the crystal's structure and ground state.", "Another structure of this formula, one from the Materials Project in space group P2_1/m, lies 89 meV per atom below the crystal."]}, "run_times": {"this_property": ["Our DFT code, r²SCAN single point with density of states (8 atoms, 243 k-points, 1,620-point k-mesh for the density of states): 8 s on 16 vCPUs (AMD EPYC)."]}}